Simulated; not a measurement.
{"formula": "ScTi3Sn2C2", "space_group": "P3m1", "property": "orbital make-up of the electronic states", "method": {"name": "r²SCAN, with Löwdin's projections of the states", "program": "our DFT code", "known_error": "In our tests on 61 crystals, our DFT code and VASP agreed within 0.05 eV on a centre and 1 point on a share nine times in ten, but another choice of orbitals often changes a share by 10 to 60% of itself, and typically moves a centre by 0.1 eV, or by 0.3 for an early metal's d and 0.7 for a metal's p."}, "notes": ["Our DFT code projects the states on free atoms' orbitals, made orthogonal by Löwdin's method, and our own script averages over energy, so counts and shares are approximate.", "A shell's centre is the mean energy of the middle 80% of its filled states, over all its element's atoms, and its marks are the means around their 10% and 90% points. Its count includes its share of the bonds, so a formally empty shell has one too.", "Energies are from the Fermi level, and states are counted down to −17 eV. A shell may have gaps between its marks, so its centre is a mean and needn't be a level. Weight in a distant band can pull a mark far out, and the centre too.", "Densities of states are of both spins, and are converged to about 5%, except beside narrow peaks and in dips. Those at the Fermi level are averaged over about 0.1 eV, so beside a steep edge they take in its tail.", "The rest of the states lies in shells that aren't named, such as most elements' outer s, or in no orbital, as between the atoms. Most metals' empty p shells aren't projected on, so their neighbours' counts and shares take in part of that weight.", "The d shell of Sc is wide enough to take in part of the neighbours' states, so its weight in the filled states and at the Fermi level can be too high.", "These states are calculated without spin–orbit coupling, which would split Sn 5p."], "values": {"filled_shells": {"Sc 3d": {"electrons_per_atom": 1.9, "centre_eV": -2.37, "lower_mark_eV": null, "upper_mark_eV": -0.4}, "Ti 3d": {"electrons_per_atom": 2.8, "centre_eV": -2.47, "lower_mark_eV": null, "upper_mark_eV": -0.4}, "Sn 5s": {"electrons_per_atom": 1.5, "centre_eV": -7.59, "lower_mark_eV": -10.4, "upper_mark_eV": -3.2}, "Sn 5p": {"electrons_per_atom": 2.9, "centre_eV": null, "lower_mark_eV": null, "upper_mark_eV": -1.3}, "C 2p": {"electrons_per_atom": 3.4, "centre_eV": -3.31, "lower_mark_eV": -4.7, "upper_mark_eV": -2.2}}, "states_at_the_fermi_level_per_eV_per_atom": 0.38, "mean_states_per_eV_per_atom_in_ranges_from_the_fermi_level": {"−1.5 to 0 eV": 0.35, "−0.3 to 0 eV": 0.39, "0 to 0.3 eV": 0.38, "0 to 1.5 eV": 0.64}, "shares_at_the_fermi_level_percent": {"Ti 3d": 67, "Sn 5p": 12, "Sc 3d": 12, "C 2p": 3, "Sn 5s": 1, "the rest": 4}, "states_at_the_fermi_level_per_eV_per_atom_of_its_element": {"Sc 3d": 0.38, "Ti 3d": 0.69, "Sn 5s": 0.022, "Sn 5p": 0.19, "C 2p": 0.041}}, "structure": {"cell": {"a": 3.207, "c": 14.017}, "sites": [["Sc", "1a", 0, 0, 0], ["Ti", "1a", 0, 0, 0.3449], ["Ti", "1b", "1/3", "2/3", 0.5013], ["Ti", "1b", "1/3", "2/3", 0.8323], ["Sn", "1a", 0, 0, 0.667], ["Sn", "1b", "1/3", "2/3", 0.179], ["C", "1c", "2/3", "1/3", 0.4228], ["C", "1c", "2/3", "1/3", 0.9082]], "relaxed_in": "r²SCAN", "starting_structure": "a calculated one from the Open Quantum Materials Database"}, "ground_state": {"method": "r²SCAN", "program": "our DFT code", "energy_above_hull_meV_per_atom": 52, "magnetic_order": "none"}, "notes_on_the_results": {"notes": ["Part of Sn 5p lies far down, among the s bands, which pull its lower mark down to −7.9 eV, and can pull its centre too, which comes out at −3.29 eV, so neither is given as a value.", "Part of Sc 3d lies far down, among the s bands, which pull its lower mark down to −7.5 eV, so that isn't given as a value.", "Part of Ti 3d lies far down, among the s bands, which pull its lower mark down to −6.5 eV, so that isn't given as a value.", "Within 1.5 eV of the Fermi level the density of states, per eV and atom and averaged over about 0.1 eV, is highest (1.01) at +1.25 eV. Within 1.5 eV of the Fermi level it is lowest (0.24) at −0.95 eV."]}, "run_times": {"this_property": ["Our DFT code, r²SCAN single point with density of states (8 atoms, 507 k-points, 2,880-point k-mesh for the density of states): 30 s on 16 vCPUs (Intel Xeon)."]}}